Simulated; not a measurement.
{"formula": "K3AgNp2Se6", "space_group": "C2/m", "property": "electric field gradients and quadrupole couplings", "method": {"name": "r²SCAN+rVV10", "program": "dft", "known_error": "In our tests on 74 crystals, none a known magnet or with a U, 83 quadrupole couplings lay typically 10% from the measured ones, but small ones can be far off, and in four salts with nearly degenerate d orbitals Fe's Mössbauer splittings were mostly 1.6 to 3 times too large."}, "notes": ["The gradients are for atoms at rest. Vzz is the tensor's principal value of largest size. A coupling is the size of eQVzz/h, for the isotope's tabulated quadrupole moment Q (Stone, IAEA, INDC(NDS)-0833, 2021). A site's number counts its element's sites in the structure's order.", "Spin–orbit coupling is left out, which can move the gradients at and beside Np. In our tests it moved some heavy elements' by next to nothing, and Bi's in Bi₂Se₃ by over half.", "The gradients are those of the magnetic state, whose order, uneven filling of the orbitals or slight distortion can give a site a gradient or an asymmetry that the structure's symmetry forbids. Where it makes a site's atoms differ, the largest is given. An NQR line leaves out the hyperfine field of that order, which would split it.", "The remaining notes are on the crystal's structure and ground state.", "A partly filled 5f shell has several states in r²SCAN, and a calculation can end in one that is up to 0.1 eV per atom above the lowest, with another gap and another ranking of the magnetic orders.", "The ground state's moments on neptunium are the spins alone, without the orbital moments that spin–orbit coupling brings. The real moments on neptunium, and their order, may be quite different, or they may vanish.", "r²SCAN puts the filled 5f levels of neptunium too high and the empty ones too low, so the real gap may be much wider than r²SCAN's.", "r²SCAN+rVV10 can choose the wrong magnetic order, or give one to a crystal that really has none."], "values": {"sites": {"K1": {"Vzz_1e21_V_per_m2": -1.84, "asymmetry": 0.03, "Vzz_axis": "along c", "isotope": "39K", "quadrupole_coupling_size_MHz": 2.68, "highest_NQR_line_MHz": 1.34}, "K2": {"Vzz_1e21_V_per_m2": -1.61, "asymmetry": 0.11, "Vzz_axis": "at 43° to its shortest bond (to Se)", "isotope": "39K", "quadrupole_coupling_size_MHz": 2.35, "highest_NQR_line_MHz": 1.17}, "Ag": {"Vzz_1e21_V_per_m2": 2.03, "asymmetry": 0.4}, "Np": {"Vzz_1e21_V_per_m2": null}, "Se1": {"Vzz_1e21_V_per_m2": 2.91, "asymmetry": 0.38}, "Se2": {"Vzz_1e21_V_per_m2": 2.79, "asymmetry": 0.2}}}, "structure": {"cell": {"a": 7.246, "b": 12.546, "c": 7.912, "beta": 107.57}, "sites": [["K", "2a", 0, 0, 0], ["K", "4g", 0, 0.3417, 0], ["Ag", "2d", 0, 0.5, 0.5], ["Np", "4h", 0, 0.1675, 0.5], ["Se", "4i", 0.2217, 0, 0.705], ["Se", "8j", 0.2443, 0.3255, 0.7099]], "relaxed_in": "r²SCAN+rVV10", "starting_structure": "a calculated one from the Alexandria database"}, "ground_state": {"method": "r²SCAN+rVV10", "program": "dft", "energy_above_hull_meV_per_atom": 40, "magnetic_order": "antiferromagnetic"}, "notes_on_the_results": {"notes": ["In 10²¹ V/m², Vzz comes out as +3.45 (asymmetry 0.42) at Np. That isn't given as a value, since the f shell may be partly filled, and this calculation can't be relied on for which of its orbitals are filled."]}, "run_times": {"this_property": ["r²SCAN+rVV10 single point with electric field gradients (24 atoms, 75 k-points, spin-polarised): 9.1 min on 32 vCPUs (Intel Xeon)."]}}